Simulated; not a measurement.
{"formula": "C15H13N3O3", "space_group": "P-1", "property": "relaxed structure and formation energy", "method": {"name": "r²SCAN+rVV10", "program": "dft", "known_error": "On molecular and organic crystals with hydrogen in our tests, none with a Hubbard U, it put 14 formation energies 0.1 eV per atom below their measured enthalpies, and made volumes 5% too small, on average. Its competing phases and elements may have used any of our builds. Put on one zero, their energies agreed within 0.13 meV per atom in nine of ten, but about one magnetic run in fifty ended in another state."}, "notes": ["The hull is built from a list of measured and predicted phases of these elements, in the same method. Most of those were relaxed by a learned potential and then loosely by DFT, which in a few left the potential's cell as it was.", "The formation energy leaves out zero-point energy, which matters with so much hydrogen.", "The cohesive energy is relative to free atoms, and not to free molecules.", "An organic compound can lie far above the hull and still keep, since its bonds change only over high barriers.", "The groups are judged by their atoms' distances, and leave out bonds to metals.", "A label such as C1 counts that element's sites, in the structure's order.", "The formation energy is relative to graphite, H₂ molecules, O₂ molecules and N₂ molecules.", "Our list of phases has no other structure of this formula, so none was compared."], "caution": "Some of these results are doubtful; see the notes after them.", "structure": {"cell": {"a": 6.778, "b": 9.612, "c": 11.086, "alpha": 71.92, "beta": 79.43, "gamma": 74.06}, "sites": [["C", "2i", 0.0217, 0.2862, 0.4509], ["C", "2i", 0.0474, 0.6672, 0.4368], ["C", "2i", 0.1004, 0.3012, 0.6512], ["C", "2i", 0.1796, 0.9811, 0.172], ["C", "2i", 0.2243, 0.211, 0.4288], ["C", "2i", 0.229, 0.5911, 0.3811], ["C", "2i", 0.306, 0.2254, 0.6285], ["C", "2i", 0.3229, 0.7161, 0.9651], ["C", "2i", 0.3262, 0.5166, 0.1766], ["C", "2i", 0.325, 0.2169, 0.992], ["C", "2i", 0.3648, 0.1812, 0.5175], ["C", "2i", 0.4036, 0.8294, 0.876], ["C", "2i", 0.4072, 0.3309, 0.9043], ["C", "2i", 0.4163, 0.6354, 0.0763], ["C", "2i", 0.4208, 0.1359, 0.1024], ["H", "2i", 0.0436, 0.0746, 0.1631], ["H", "2i", 0.1517, 0.8899, 0.2552], ["H", "2i", 0.1886, 0.6884, 0.9466], ["H", "2i", 0.1874, 0.1945, 0.9731], ["H", "2i", 0.2154, 0.9413, 0.0865], ["H", "2i", 0.24, 0.4644, 0.1362], ["H", "2i", 0.2725, 0.1751, 0.3423], ["H", "2i", 0.3335, 0.8917, 0.7884], ["H", "2i", 0.329, 0.3954, 0.8202], ["H", "2i", 0.3816, 0.5427, 0.4103], ["H", "2i", 0.4144, 0.2008, 0.6972], ["H", "2i", 0.4466, 0.4305, 0.2284], ["H", "2i", 0.523, 0.1233, 0.4973], ["O", "2i", 0.0512, 0.7133, 0.7444], ["O", "2i", 0.3, 0.6211, 0.6169], ["O", "2i", 0.3519, 0.024, 0.1949], ["N", "2i", 0.0137, 0.3546, 0.7527], ["N", "2i", 0.1176, 0.6811, 0.6432], ["N", "2i", 0.1813, 0.5818, 0.2713]], "relaxed_in": "r²SCAN+rVV10", "before_relaxation": {"source": "a measured one from the Crystallography Open Database", "space_group": "P-1", "cell": {"a": 6.899, "b": 9.805, "c": 11.152, "alpha": 71.73, "beta": 79.44, "gamma": 74.35}, "sites": [["C", "2i", 0.0159, 0.2878, 0.4538], ["C", "2i", 0.0503, 0.6664, 0.4343], ["C", "2i", 0.0945, 0.3004, 0.6535], ["C", "2i", 0.1857, 0.9837, 0.1741], ["C", "2i", 0.2125, 0.213, 0.4313], ["C", "2i", 0.2281, 0.591, 0.3789], ["C", "2i", 0.2967, 0.2241, 0.6306], ["C", "2i", 0.3218, 0.7189, 0.9642], ["C", "2i", 0.3234, 0.5207, 0.1743], ["C", "2i", 0.3275, 0.2195, 0.9948], ["C", "2i", 0.3522, 0.1818, 0.5203], ["C", "2i", 0.4026, 0.8301, 0.8754], ["C", "2i", 0.4099, 0.3315, 0.907], ["C", "2i", 0.4141, 0.6375, 0.0745], ["C", "2i", 0.4226, 0.138, 0.1038], ["H", "2i", 0.0693, 0.0682, 0.162], ["H", "2i", 0.1514, 0.904, 0.2471], ["H", "2i", 0.2027, 0.698, 0.9498], ["H", "2i", 0.208, 0.1991, 0.9806], ["H", "2i", 0.2208, 0.9492, 0.0977], ["H", "2i", 0.2513, 0.4757, 0.1332], ["H", "2i", 0.2546, 0.1822, 0.356], ["H", "2i", 0.3392, 0.8845, 0.8005], ["H", "2i", 0.3448, 0.3877, 0.8331], ["H", "2i", 0.3556, 0.5527, 0.4117], ["H", "2i", 0.3915, 0.2026, 0.6896], ["H", "2i", 0.4329, 0.4421, 0.2171], ["H", "2i", 0.4875, 0.1304, 0.5034], ["O", "2i", 0.0598, 0.7092, 0.7408], ["O", "2i", 0.3018, 0.6196, 0.6132], ["O", "2i", 0.3544, 0.0272, 0.1967], ["N", "2i", 0.0114, 0.3519, 0.7551], ["N", "2i", 0.1242, 0.6789, 0.6397], ["N", "2i", 0.1812, 0.5837, 0.2691]]}}, "values": {"formation_energy_eV_per_atom": -0.063, "energy_above_hull_meV_per_atom": 333, "cohesive_energy_eV_per_atom": 5.03, "band_gap_eV": 1.71, "gap_is_direct": true, "least_direct_gap_eV": 1.71, "density_g_per_cm3": 1.43, "volume_Å3_per_atom": 9.65, "magnetic_order": "none", "covalent_groups_of_non_metals_per_formula_unit": {"C15H13N3O3": 1}, "dimensions_of_bonding": 0, "is_polar": false, "nearest_neighbours_Å": {"C–H": 1.08, "O–N": 1.23, "N–N": 1.33, "C–N": 1.35, "C–O": 1.36, "C–C": 1.38}, "neighbours": {"C1 and C3": "2 C at 1.38 to 1.43 Å and 1 N at 1.35 to 1.44 Å", "C2 and C14": "3 C at 1.39 to 1.50 Å", "C4": "3 H at 1.09 Å and 1 O at 1.43 Å", "C5, C7, C8, C10, C11, C12 and C13": "1 H at 1.08 to 1.09 Å and 2 C at 1.38 to 1.41 Å (C–C–C 118 to 122°)", "C6": "1 H at 1.08 Å, 1 N at 1.35 Å and 1 C at 1.39 Å (N–C–C 106°)", "C9": "2 H at 1.09 Å (110° apart), 1 N at 1.47 Å and 1 C at 1.50 Å (N–C–C 111°)", "C15": "1 O at 1.36 Å and 2 C at 1.40 Å", "H1, H2, H3, H4, H5, H6, H7, H8, H9, H10, H11, H12 and H13": "1 C at 1.08 to 1.09 Å", "O1 and O2": "1 N at 1.23 to 1.24 Å", "O3": "2 C at 1.36 and 1.43 Å (117° apart)", "N1": "1 N at 1.33 Å and 1 C at 1.35 Å (N–N–C 104°)", "N2": "2 O at 1.23 and 1.24 Å (123° apart) and 1 C at 1.44 Å", "N3": "1 N at 1.33 Å and 2 C at 1.35 and 1.47 Å"}, "lowest_mixture_of_other_formulas": [{"formula": "C", "share_of_atoms": 0.426}, {"formula": "NH3·H2O", "space_group": "Pbca", "share_of_atoms": 0.412, "formation_energy_eV_per_atom": -0.675}, {"formula": "NH4CH2O2N", "space_group": "Ibam", "share_of_atoms": 0.162, "formation_energy_eV_per_atom": -0.731, "structure_is_from": "the Materials Project"}], "energy_above_that_mixture_meV_per_atom": 333}, "measured": ["Measured at 143 K: a = 6.899 Å, b = 9.805 Å, c = 11.152 Å, α = 71.73°, β = 79.44° and γ = 74.35° (Crystals, 2012; COD 1508379). The relaxed volume is 4.3% smaller. In the measured cell, the relaxed fractional coordinates put every atom but H within 0.09 Å of its measured place, and every H within 0.24 Å. A measured place of H is often rough, above all where it was found with X-rays, which hardly see H and put it too near the atom that it is bonded to."], "notes_on_the_results": {"notes": ["DFT reaches this structure both by itself and after a learned potential has taken the relaxation's first steps. No distortion of lower symmetry was looked for, except any that an order of spins or orbitals brings, so the crystal may be unstable against one.", "The strongest bonds, judged by their lengths, form separate C₁₅H₁₃O₃N₃ groups, and the shortest contact between those is H–O at 2.33 Å. Between atoms other than H it is N–N at 3.22 Å.", "No moments survive from a start with parallel spins.", "The band gap is direct, at the zone-boundary point k = (0, 0, 0.5). The conduction bands are as low at the zone-boundary point k = (0.5, 0.5, 0), to within 0.01 eV. Here k is in the reciprocal axes of the conventional cell.", "In our tests on crystals of molecules, so narrow a gap in r²SCAN+rVV10 was typically 25 to 40% narrower than HSE06's, which may itself be too narrow."]}, "run_times": {"relaxation_and_ground_state": ["The learned potential PET-MAD, first guess at the structure, which DFT may not use (68 atoms): 51 s on 4 vCPUs (AMD EPYC).", "r²SCAN+rVV10 single point, 2 runs (68 atoms, spin-polarised): 8 s (12 k-points) and 21 s (18 k-points) on 16 vCPUs.", "r²SCAN+rVV10 relaxation, 3 runs (68 atoms): from 17 s (72 k-points, 2 steps) to 56 s (12 k-points, 13 steps) on 16 vCPUs, summing to 1.9 min.", "r²SCAN+rVV10 single point with band energies, 2 runs (68 atoms, 18 k-points): 26 s (bands at 54 k-points) and 61 s (bands at 96 k-points) on 16 vCPUs (Intel Xeon).", "Together these used 64 vCPU-minutes."]}}